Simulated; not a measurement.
{"formula": "Sn3GeS6", "space_group": "P2_1/m", "property": "Bader charges", "method": {"name": "r²SCAN+rVV10, with Bader's analysis of the density", "program": "our DFT code", "known_error": "In our tests on over 100 crystals, our DFT code's and VASP's mean charges of an element differed by 0.01 e in the median, and by about 0.3 e at most, in perchlorates, where our DFT code's match a calculation with all the electrons."}, "notes": ["Sites are numbered by element in the order of the structure's list, and are given only where an element's atoms differ by 0.05 e or more.", "A Bader charge is not an oxidation state: in a salt it's usually smaller, and in an alloy it also counts how the atoms share the space.", "Our own script averages the atoms' charges, and gives any maximum of the density on a bond between two like atoms of a non-metal or metalloid to those atoms.", "The values leave out spin–orbit coupling."], "caution": "The crystal's structure or ground state is in some doubt; see the notes after the results.", "structure": {"cell": {"a": 11.381, "b": 3.652, "c": 11.898, "beta": 106.43}, "sites": [["Sn", "2e", 0.0461, 0.25, 0.3504], ["Sn", "2e", 0.4112, 0.25, 0.8752], ["Sn", "2e", 0.6516, 0.25, 0.5501], ["Ge", "2e", 0.8622, 0.25, 0.9872], ["S", "2e", 0.0314, 0.25, 0.89], ["S", "2e", 0.2641, 0.25, 0.3004], ["S", "2e", 0.4194, 0.25, 0.0909], ["S", "2e", 0.4442, 0.25, 0.6043], ["S", "2e", 0.7364, 0.25, 0.1943], ["S", "2e", 0.8514, 0.25, 0.4945]], "relaxed_in": "r²SCAN+rVV10", "starting_structure": "a calculated one from the Alexandria database"}, "values": {"mean_charges_e": {"Sn": 1.46, "Ge": 0.89, "S": -0.88}, "charges_of_unlike_sites_e": {"Sn1": 1.06, "Sn2": 1.62, "Sn3": 1.69, "S1": -0.89, "S2": -0.89, "S3": -0.84, "S4": -0.9, "S5": -0.81, "S6": -0.94}, "mean_basin_volumes_Å3": {"Sn": 18.0, "Ge": 20.6, "S": 27.1}}, "ground_state": {"method": "r²SCAN+rVV10", "program": "our DFT code", "energy_above_hull_meV_per_atom": 86, "magnetic_order": "none"}, "notes_on_the_results": {"notes": ["The remaining notes are on the crystal's structure and ground state.", "At its size, the gap in r²SCAN+rVV10 is typically 20 to 40% too narrow, by our tests, and can be under half the real one."]}, "run_times": {"this_property": ["Our DFT code, r²SCAN+rVV10 single point with Bader charges (20 atoms, 90 k-points): 17 s on 16 vCPUs (AMD EPYC)."]}}